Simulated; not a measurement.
{"material": "amorphous SiO₂/largely crystalline HfO₂ with an oxide layer of 50% Mg and 50% Sc", "family": "dipole layers between amorphous silica and largely crystalline hafnia", "design": {"dopant": "Sc", "codopant": "Mg", "share": 50}, "added_cations_1e14_per_cm2": {"Mg": 3.63, "Sc": 3.63}, "method": "Learned potentials made this structure. NEP89 quenched the two films, and PET-MAD relaxed them, and then, with every mass set to 25 u, melted the middle of the stack at 5000 K, held it at 3200 K for 4.5 ps, cooled it to 1400 K in 9 ps and then to 100 K, and relaxed it. r²SCAN at 500 eV (PAW, Γ point, dipole correction) then relaxed it for up to 12 steps, towards 0.12 eV/Å. Atoms tagged 0 stayed where the potentials put them, and those tagged 2 moved as one body. The undoped stacks' and crystalline oxides' values were calculated beforehand in the DFT code, with the same PAW files. A threshold shift is the vacuum step of a blank, which is the same stack with a layer of HfO₂, less this stack's.", "check_against_measurements": "This method missed its check: for six elements, differences between mean shifts were 0.32 V off, where 0.25 was allowed and predicting no change gives 0.44. That supports a large change's direction, and not its size. The other quantities are unchecked. Measured with Sc alone, in other stacks: −0.05 V for a whole film of its oxide, with fixed charge taken out (Adachi et al., ECS Transactions 11(4), 157, 2007).", "limits": "There is no silicon channel, gate metal or fixed charge, and the layer was put at the interface by hand. The potentials have no explicit long-range electrostatics. PET-MAD's energies favour large dipoles more than r²SCAN's do, so it probably exaggerates differences between layers. The slab's free faces can set its gap. The melt's height is fixed by an assumed volume for each oxide, which the added thickness mostly repeats.", "note": "This is one small glass. Its step scatters from glass to glass by 0.6 to 1.2 V, depending on the layer, so only the mean of many is a prediction. A state's shares are as the DFT code divides it among the atoms, and another division would give other shares.", "zero_of_the_shifts": "The blank only adds HfO₂ to HfO₂, which should shift nothing, yet its vacuum step lies 0.26 ± 0.05 V from that of the stack with no layer, for an unknown cause. So the zero of these shifts is unsure by about that much, and those from the blank were mostly more negative than the measured ones.", "threshold_shift_of_all_cells_V": {"mean": -0.277, "standard_error": 0.072, "cells": 128, "mean_from_the_stack_with_no_layer": -0.012}, "r2SCAN": {"vacuum_step_hafnia_less_silica_eV": -1.061, "slab_gap_eV": 4.301, "highest_filled_state_shares": {"O": 0.96, "Si": 0.0, "Hf": 0.04, "Sc": 0.0, "Mg": 0.0}, "lowest_empty_state_shares": {"O": 0.57, "Si": 0.36, "Hf": 0.02, "Sc": 0.02, "Mg": 0.04}, "threshold_shift_V": -0.547, "largest_force_left_eV_per_angstrom": 0.101, "dopants": {"Mg": {"effective_coordination_number": 4.23, "oxygen_bond_angstrom": 2.01, "share_of_its_oxygens_on_Si": 0.67, "share_of_its_oxygens_on_Hf": 0.39}, "Sc": {"effective_coordination_number": 4.94, "oxygen_bond_angstrom": 2.073, "share_of_its_oxygens_on_Si": 0.33, "share_of_its_oxygens_on_Hf": 0.76}}, "Si_O_Si_bridges": 42, "oxygens_on_one_Si": 13, "O_O_bonds": 0}, "structure_from_the_learned_potentials": {"cell_angstrom": [10.5, 10.5, 28.0], "elements": "O O O Si O Si O Si O O O Si Si O Si O Si O O Si O O O Si Si O O O Si Si O Si O Si O Si O Si O Si O O Si O Si O O O O Si O O O O O O O O O O Si O Si O Si O O O O O Si O Hf Hf O Hf O O O O O O Hf O Hf Hf O Hf O Hf O O O O O Hf Hf Hf O O Hf O Hf O O O O Hf Hf O O O Hf O O O Hf O O Hf O O O Hf O O O O O O Hf O Hf O O O Hf O O Hf O O Hf O Sc O O Sc O O O Mg O O O Mg Mg Sc Sc Mg O O", "tags": "111010011010001111101001000000111001010101100100101101010011110010001110222112122122121111221112111212121121212122121122212221212111212212121221111111111111111111", "positions_angstrom": [[2.521, 5.699, 9.734], [3.216, 4.927, 12.126], [6.095, 8.907, 12.713], [3.048, 6.274, 8.316], [5.166, 6.872, 11.774], [3.704, 4.766, 5.851], [3.866, 1.414, 7.361], [4.306, 3.801, 12.527], [2.185, 7.401, 11.682], [5.513, 8.206, 5.236], [6.959, 2.732, 13.305], [8.765, 9.824, 6.169], [5.03, 0.634, 8.178], [2.208, 0.648, 5.412], [1.638, 8.994, 11.734], [7.383, 6.314, 11.286], [5.651, 7.255, 8.848], [3.905, 2.289, 12.685], [9.012, 1.673, 9.513], [8.962, 6.721, 6.36], [5.604, 4.126, 11.498], [8.94, 5.704, 7.64], [10.147, 10.12, 5.324], [2.156, 5.821, 11.284], [7.987, 1.631, 8.156], [7.657, 6.452, 5.39], [0.04, 3.918, 8.797], [5.44, 9.821, 7.287], [5.764, 9.775, 5.68], [8.961, 4.293, 8.436], [0.211, 9.083, 12.53], [6.78, 7.928, 11.536], [1.221, 1.388, 8.888], [3.611, 1.467, 5.761], [2.461, 5.691, 5.248], [5.912, 5.635, 11.006], [8.666, 0.412, 7.359], [9.123, 10.298, 15.745], [1.766, 6.825, 7.495], [1.967, 10.422, 8.854], [6.324, 6.992, 7.434], [8.108, 4.216, 9.811], [0.313, 3.638, 12.204], [6.371, 1.542, 8.228], [6.106, 6.777, 5.828], [8.36, 8.378, 11.91], [8.414, 3.063, 7.506], [5.112, 5.533, 5.425], [3.698, 10.493, 9.143], [1.471, 6.856, 5.886], [9.261, 3.879, 12.477], [1.514, 9.543, 10.188], [4.819, 0.511, 5.084], [7.71, 10.162, 16.593], [8.879, 8.308, 6.765], [7.316, 5.41, 13.697], [3.632, 4.993, 7.472], [3.628, 3.132, 5.438], [2.737, 9.601, 12.718], [8.628, 9.546, 14.291], [9.35, 8.519, 13.186], [6.361, 8.281, 9.935], [1.202, 9.896, 5.831], [1.726, 8.403, 5.351], [6.577, 4.021, 14.136], [1.096, 9.805, 7.435], [4.09, 7.516, 8.514], [7.354, 10.024, 5.352], [4.883, 4.142, 14.051], [0.511, 2.566, 11.018], [0.078, 2.382, 9.482], [10.402, 6.494, 5.618], [4.176, 9.446, 22.482], [9.433, 9.441, 22.494], [5.323, 0.693, 22.916], [3.475, 9.429, 18.838], [1.757, 4.175, 19.305], [0.397, 2.441, 21.097], [2.438, 1.087, 15.004], [5.649, 5.944, 21.097], [5.319, 4.195, 22.911], [1.766, 0.518, 19.25], [4.172, 5.942, 22.481], [8.179, 2.441, 20.911], [5.816, 0.878, 17.359], [1.514, 0.693, 21.379], [6.914, 3.931, 19.32], [0.555, 9.531, 18.326], [9.425, 4.232, 18.612], [8.726, 6.252, 18.764], [0.4, 9.442, 21.098], [8.174, 5.944, 20.91], [6.945, 0.722, 19.244], [7.19, 2.381, 17.34], [4.289, 0.844, 18.772], [1.509, 7.691, 21.375], [5.841, 4.083, 17.608], [2.946, 2.396, 18.678], [7.152, 5.832, 17.581], [2.883, 0.697, 22.854], [5.742, 7.392, 17.648], [0.076, 7.687, 22.909], [3.112, 5.795, 18.74], [5.319, 7.693, 22.912], [4.346, 8.708, 14.705], [1.584, 2.564, 17.188], [8.137, 0.693, 22.872], [0.628, 6.352, 15.69], [4.174, 2.442, 22.484], [4.243, 7.533, 19.037], [2.922, 5.939, 20.892], [5.556, 0.615, 15.267], [1.51, 4.191, 21.376], [2.928, 9.453, 20.894], [9.497, 7.047, 13.934], [5.654, 9.446, 21.102], [0.848, 2.364, 15.271], [4.196, 4.02, 18.897], [2.879, 4.194, 22.85], [9.431, 2.438, 22.493], [0.394, 5.94, 21.093], [1.696, 5.948, 17.318], [8.134, 7.693, 22.867], [6.764, 4.193, 21.393], [0.076, 4.19, 22.911], [1.144, 3.095, 13.446], [2.926, 2.44, 20.893], [6.793, 4.242, 15.728], [2.88, 7.695, 22.844], [2.365, 9.466, 17.174], [6.208, 9.304, 14.719], [7.064, 7.711, 19.2], [9.428, 5.939, 22.492], [9.54, 0.55, 18.663], [8.133, 4.192, 22.867], [8.183, 9.45, 20.911], [8.439, 2.423, 18.869], [0.08, 0.69, 22.914], [1.713, 8.056, 19.261], [6.768, 0.694, 21.396], [9.571, 8.141, 18.814], [5.653, 2.443, 21.103], [6.764, 7.694, 21.394], [4.572, 2.508, 16.82], [4.19, 1.957, 14.655], [4.602, 5.789, 17.22], [9.692, 1.273, 15.404], [2.5, 9.406, 15.067], [10.328, 9.438, 16.389], [0.337, 4.355, 15.628], [5.274, 9.366, 17.522], [7.742, 3.184, 11.482], [0.715, 5.202, 11.718], [5.604, 5.737, 9.454], [1.728, 7.642, 14.768], [8.856, 5.763, 12.487], [4.092, 8.174, 12.787], [8.085, 9.586, 18.844], [7.846, 6.059, 15.571], [0.637, 4.23, 17.691], [6.683, 7.656, 15.766], [9.448, 6.482, 16.774]]}, "structure_after_r2SCAN": {"cell_angstrom": [10.5, 10.5, 28.0], "elements": "O O O Si O Si O Si O O O Si Si O Si O Si O O Si O O O Si Si O O O Si Si O Si O Si O Si O Si O Si O O Si O Si O O O O Si O O O O O O O O O O Si O Si O Si O O O O O Si O Hf Hf O Hf O O O O O O Hf O Hf Hf O Hf O Hf O O O O O Hf Hf Hf O O Hf O Hf O O O O Hf Hf O O O Hf O O O Hf O O Hf O O O Hf O O O O O O Hf O Hf O O O Hf O O Hf O O Hf O Sc O O Sc O O O Mg O O O Mg Mg Sc Sc Mg O O", "tags": "111010011010001111101001000000111001010101100100101101010011110010001110222112122122121111221112111212121121212122121122212221212111212212121221111111111111111111", "positions_angstrom": [[2.535, 5.665, 9.704], [3.416, 5.053, 12.072], [6.269, 9.097, 12.551], [3.048, 6.274, 8.316], [5.513, 6.923, 11.824], [3.704, 4.766, 5.851], [3.866, 1.414, 7.361], [4.503, 3.904, 12.408], [2.357, 7.455, 11.595], [5.513, 8.206, 5.236], [7.113, 2.723, 13.232], [8.765, 9.824, 6.169], [5.03, 0.634, 8.178], [2.208, 0.648, 5.412], [1.817, 9.047, 11.649], [7.665, 6.462, 11.067], [5.659, 7.305, 8.836], [4.096, 2.392, 12.521], [9.041, 1.695, 9.515], [8.962, 6.721, 6.36], [5.829, 4.198, 11.44], [8.94, 5.704, 7.64], [10.147, 10.12, 5.324], [2.29, 5.872, 11.259], [7.987, 1.631, 8.156], [7.657, 6.452, 5.39], [0.04, 3.918, 8.797], [5.44, 9.821, 7.287], [5.764, 9.775, 5.68], [8.961, 4.293, 8.436], [0.404, 9.175, 12.446], [6.944, 8.045, 11.42], [1.251, 1.4, 8.796], [3.611, 1.467, 5.761], [2.461, 5.691, 5.248], [6.217, 5.692, 10.953], [8.666, 0.412, 7.359], [9.372, 10.41, 15.534], [1.766, 6.825, 7.495], [2.004, 10.438, 8.806], [6.324, 6.992, 7.434], [8.113, 4.241, 9.814], [0.493, 3.641, 12.114], [6.371, 1.542, 8.228], [6.106, 6.777, 5.828], [8.513, 8.564, 11.74], [8.414, 3.063, 7.506], [5.112, 5.533, 5.425], [3.728, 10.506, 9.139], [1.471, 6.856, 5.886], [9.44, 3.842, 12.382], [1.574, 9.554, 10.116], [4.819, 0.511, 5.084], [7.973, 10.291, 16.397], [8.879, 8.308, 6.765], [7.526, 5.43, 13.436], [3.632, 4.993, 7.472], [3.628, 3.132, 5.438], [2.958, 9.673, 12.566], [8.837, 9.647, 14.116], [9.511, 8.612, 13.004], [6.387, 8.382, 9.85], [1.202, 9.896, 5.831], [1.726, 8.403, 5.351], [6.781, 4.082, 13.972], [1.096, 9.805, 7.435], [4.09, 7.516, 8.514], [7.354, 10.024, 5.352], [5.084, 4.22, 13.934], [0.671, 2.562, 10.934], [0.129, 2.379, 9.436], [10.402, 6.494, 5.618], [4.487, 9.628, 22.226], [9.744, 9.623, 22.238], [5.634, 0.875, 22.66], [3.788, 9.6, 18.602], [2.048, 4.361, 19.048], [0.708, 2.623, 20.841], [2.646, 1.189, 14.84], [5.96, 6.126, 20.841], [5.63, 4.377, 22.655], [2.068, 0.688, 18.996], [4.483, 6.124, 22.225], [8.49, 2.623, 20.655], [6.095, 1.052, 17.155], [1.825, 0.875, 21.123], [7.218, 4.11, 19.074], [0.856, 9.689, 18.093], [9.708, 4.406, 18.347], [8.998, 6.42, 18.504], [0.711, 9.624, 20.842], [8.485, 6.126, 20.654], [7.262, 0.895, 19.005], [7.464, 2.547, 17.107], [4.592, 1.018, 18.57], [1.82, 7.873, 21.119], [6.105, 4.261, 17.404], [3.256, 2.58, 18.436], [7.415, 5.992, 17.336], [3.194, 0.879, 22.598], [6.019, 7.553, 17.392], [0.387, 7.869, 22.653], [3.375, 6.001, 18.48], [5.63, 7.875, 22.656], [4.568, 8.83, 14.588], [1.859, 2.737, 16.962], [8.448, 0.875, 22.616], [0.861, 6.473, 15.442], [4.485, 2.624, 22.228], [4.549, 7.703, 18.798], [3.233, 6.121, 20.636], [5.772, 0.766, 15.094], [1.821, 4.373, 21.12], [3.239, 9.635, 20.638], [9.653, 7.12, 13.704], [5.965, 9.628, 20.846], [1.068, 2.465, 15.108], [4.479, 4.222, 18.681], [3.19, 4.376, 22.594], [9.742, 2.62, 22.237], [0.705, 6.122, 20.837], [1.945, 6.116, 17.056], [8.445, 7.875, 22.611], [7.075, 4.375, 21.137], [0.387, 4.372, 22.655], [1.428, 3.151, 13.291], [3.238, 2.622, 20.637], [7.043, 4.382, 15.532], [3.191, 7.877, 22.588], [2.655, 9.612, 16.952], [6.414, 9.46, 14.548], [7.364, 7.89, 18.935], [9.739, 6.121, 22.236], [9.838, 0.719, 18.384], [8.444, 4.374, 22.611], [8.494, 9.632, 20.655], [8.732, 2.588, 18.615], [0.391, 0.872, 22.658], [2.032, 8.202, 19.012], [7.08, 0.876, 21.14], [9.876, 8.299, 18.575], [5.964, 2.625, 20.847], [7.075, 7.876, 21.138], [4.808, 2.672, 16.63], [4.397, 2.074, 14.511], [4.86, 5.962, 16.972], [9.905, 1.394, 15.185], [2.703, 9.533, 14.879], [10.613, 9.576, 16.148], [0.564, 4.483, 15.386], [5.572, 9.536, 17.293], [7.907, 3.093, 11.434], [0.851, 5.245, 11.702], [5.647, 5.81, 9.476], [1.968, 7.751, 14.512], [9.103, 5.761, 12.253], [4.298, 8.22, 12.71], [8.379, 9.743, 18.594], [8.089, 6.182, 15.306], [0.925, 4.404, 17.451], [6.934, 7.78, 15.499], [9.684, 6.652, 16.512]]}, "run_times": ["melt and quench of 2 cells with the learned potential PET-MAD, 64 runs (162 atoms): 2,001 to 4,975 s each on 4 vCPUs (AMD EPYC, Intel Xeon).", "r²SCAN relaxation, 128 runs (162 atoms): 108 to 693 s each on 16 vCPUs (AMD EPYC, Intel Xeon).", "HSE06 single point, 4 runs (162 atoms): 415 to 692 s each on 16 vCPUs (AMD EPYC)."]}